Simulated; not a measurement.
{"property": "binding energies and charge levels of a defect pair", "host": "zinc-blende ZnS", "formula": "ZnS", "space_group": "F-43m", "defect": "Ag on a site of Zn next to an interstitial H", "symbol": "Ag_Zn–H_i", "method": "The defects' values and the gaps are calculated by DFT, and not measured. The main ones are the hybrid HSE06's, with r²SCAN's beside them where those were obtained. The program is the DFT code, a plane-wave PAW code, at 420 eV, with one mean-value k-point in each supercell. In every functional the cell is held at r²SCAN's lattice, and the host's sites and the distances between them are r²SCAN's. At each charge r²SCAN relaxed many starts in the small cell (sites, bonds made or broken, spins and random moves), and the best of those in the main cell. HSE06 then relaxed the best few at the charges that might be stable, with further starts where a carrier might settle on one atom. Charged cells have Kumagai and Oba's correction (Phys. Rev. B 89, 195205), by our own code, with the static permittivity. Band edges are the perfect crystal's in the same functional, a hybrid's from a coarse mesh plus r²SCAN's change to a fine one, and they aren't shifted to the measured gap. As a check of the size, r²SCAN's lowest structures were relaxed again in the large cell. There is no spin–orbit coupling, dispersion term or vibrational energy. Each run's spin is collinear and fixed. Open shells with no net spin were tried only on dangling bonds in a covalent crystal, or where some moments had turned over by themselves. Holes on separate anions were mostly tried only with parallel spins, so their net spin is undecided.", "known_error": "Against 60 measured levels of pairs, most of them in Si and none a deep one in an oxide, this method's HSE06 missed by 0.09 eV on average and by at most 0.42, so close levels or spins may be in the wrong order, and 14 of the 60 came out metastable or at or beyond a band's edge. Against 18 measured binding energies HSE06 missed by 0.21 eV on average and by at most 0.74, nearly always binding too strongly. Other functionals' values weren't checked against measurements. Levels in wide-gap oxides and nitrides are probably less sure, since they move with the share of exact exchange. The large cell moved about 95% of r²SCAN's levels and bindings by 0.09 eV or less, though it tends to move a layered host's further. Searching 61 defects again, with three times the random moves, found a lower state in HSE06 for 5 of them, by 0.2 to 0.5 eV, and at 7 of 183 stable charges.", "definitions": "The two parts are nearest neighbours of their kinds of site, and an interstitial lies beside its partner or on an atom beside it. A binding energy is the separate parts' energy less the pair's, so it's positive where they attract. At a fixed charge the parts share it in the cheapest way that their counted states allow, which may leave a hole (h⁺) or an electron (e⁻) to the crystal. At a given Fermi level each has its own stable charge, and electrons come and go at that level. A neutral defect is the lowest of its neutral state and its charged ones with their carriers given to the crystal, at the band's edge or self-trapped. Each charge has the lowest sites, shape and spin that were found for it, so a level may join states on unlike sites. Levels are thermodynamic. Stable charges, structures and unlabelled values are HSE06's. A level at or just beyond an edge is of a localised state, and may lie inside the real gap, above all where HSE06's is too narrow. Another functional's values are for the same charges, from its own valence band, and may lie outside its own gap. They're left out where no such state was obtained in it, or its lowest isn't counted. A state isn't counted if a carrier has over 30% of its weight spread on the far half of the atoms, so shallow, hydrogen-like levels are missing, and such a donor or acceptor shows as charged across the gap. Nor is one in which the host breaks down at an extreme charge, by joining its anions with more holes than the parts bring or by further atoms leaving their sites, though most that have a milder charge's shape do count, as do most pairs with v_O at +2. Such states weren't searched in full. A state's energy is its cell's less the perfect cell's, with its electrons exchanged at the valence band's top and no reservoir for its atoms. Its nearest atoms are in Å from its middle. An atom's moment is the spin in its share of the cell, which can be a neighbour's dangling bond's. A small v is a vacancy.", "notes_with_values_in_HSE06_unless_they_name_another_method": [], "band_gap_eV": {"HSE06": 3.37, "r2SCAN": 2.7}, "binding_energies": {"at_fixed_charge": [{"reaction": "Ag_Zn(0) + H_i(+1) → Ag_Zn–H_i(+1)", "binding_eV": {"HSE06": 0.6, "r2SCAN": 0.67, "r2SCAN_in_the_large_cell": 0.68}}, {"reaction": "Ag_Zn(-1) + H_i(+1) → Ag_Zn–H_i(0)", "binding_eV": {"HSE06": 1.12, "r2SCAN": 1.11, "r2SCAN_in_the_large_cell": 1.11}}, {"reaction": "Ag_Zn(-1) + H_i(-1) → Ag_Zn–H_i(-2)", "binding_eV": {"HSE06": -0.49, "r2SCAN": -0.46, "r2SCAN_in_the_large_cell": -0.47}}], "by_fermi_level_in_HSE06": [{"fermi_level": "the valence band's top", "reaction": "Ag_Zn(+1) + H_i(+1) + e⁻ → Ag_Zn–H_i(+1)", "binding_eV": {"HSE06": 0.57}}, {"fermi_level": "mid-gap", "reaction": "Ag_Zn(-1) + H_i(+1) → Ag_Zn–H_i(0)", "binding_eV": {"HSE06": 1.12}}, {"fermi_level": "the conduction band's bottom", "reaction": "Ag_Zn(-1) + H_i(-1) → Ag_Zn–H_i(-2)", "binding_eV": {"HSE06": -0.49}}], "between_neutral_defects_in_HSE06": {"binding_eV": {"HSE06": 3.25}, "with_their_carriers_in_the_crystal": []}}, "stable_charges_in_HSE06": [1, 0, -2], "charge_transition_levels": [{"transition": "(+1/0)", "above_valence_band_eV": {"HSE06": 0.07, "r2SCAN": -0.04, "r2SCAN_in_the_large_cell": -0.04}, "below_conduction_band_in_HSE06_eV": 3.3}, {"transition": "(0/-2)", "above_valence_band_eV": {"HSE06": 3.01, "r2SCAN": 2.48, "r2SCAN_in_the_large_cell": 2.49}, "below_conduction_band_in_HSE06_eV": 0.36}], "levels_of_metastable_charges_between": [{"transition": "(-1/-2)", "above_valence_band_eV": {"HSE06": 2.53, "r2SCAN": 2.09}, "below_conduction_band_in_HSE06_eV": 0.85}], "parts_alone": {"Ag_Zn": {"stable_charges_in_HSE06": [1, 0, -1], "charge_transition_levels": [{"transition": "(+1/0)", "above_valence_band_eV": {"HSE06": 0.03, "r2SCAN": -0.01, "r2SCAN_in_the_large_cell": -0.02}, "below_conduction_band_in_HSE06_eV": 3.34}, {"transition": "(0/-1)", "above_valence_band_eV": {"HSE06": 0.6, "r2SCAN": 0.4, "r2SCAN_in_the_large_cell": 0.39}, "below_conduction_band_in_HSE06_eV": 2.78}]}, "H_i": {"stable_charges_in_HSE06": [1, -1], "charge_transition_levels": [{"transition": "(+1/-1)", "above_valence_band_eV": {"HSE06": 2.2, "r2SCAN": 1.7, "r2SCAN_in_the_large_cell": 1.7}, "below_conduction_band_in_HSE06_eV": 1.17}], "levels_of_metastable_charges_between": [{"transition": "(+1/0)", "above_valence_band_eV": {"HSE06": 2.72, "r2SCAN": 2.16, "r2SCAN_in_the_large_cell": 2.16}, "below_conduction_band_in_HSE06_eV": 0.65}, {"transition": "(0/-1)", "above_valence_band_eV": {"HSE06": 1.68, "r2SCAN": 1.24, "r2SCAN_in_the_large_cell": 1.24}, "below_conduction_band_in_HSE06_eV": 1.69}]}}, "states": [{"method": "HSE06", "charge": 1, "stable_for_fermi_levels_eV": [0.0, 0.07], "net_spin_μB": 1, "structure": "One H lies between the sites, with 1 S at 1.35 Å. One Ag lies 0.79 Å from a 4-fold site of Zn, with 1 H at 2.11 Å and 3 S at 2.35 to 2.46 Å. Those two atoms are 2.11 Å apart. Its largest moments, in μB, are 0.25 on S, 0.18 on Ag, 0.13 on S and 0.12 on S.", "energy_eV": {"HSE06": -4288.541}, "of_which_Kumagai_Oba_correction_eV": 0.172, "nearest_atoms": ["H -0.55 -0.55 0.72", "Ag 0.55 0.55 -0.72", "S -1.34 -1.34 1.46", "S 1.76 -1.30 -1.53", "S -1.30 1.76 -1.53", "S 1.58 1.59 1.25", "Zn 0.27 -2.60 2.70", "Zn -2.60 0.28 2.70", "Zn -2.59 -2.59 -0.16", "Zn 0.19 2.99 -2.86", "Zn 2.99 0.19 -2.86"], "next_state_found": {"method": "HSE06", "higher_by_eV": {"HSE06": 0.2}, "net_spin_μB": 1, "structure": "One Ag lies 0.48 Å from a 4-fold site of Zn, with 3 S at 2.36 to 2.45 Å. One H lies between the sites, with 1 S at 1.35 Å. Those two atoms are 4.44 Å apart. Its largest moments, in μB, are 0.26 on S, 0.20 on Ag, 0.15 on S and 0.10 on S."}}, {"method": "HSE06", "charge": 0, "stable_for_fermi_levels_eV": [0.07, 3.01], "net_spin_μB": 0, "structure": "One Ag lies 0.75 Å from a 4-fold site of Zn, with 1 H at 2.05 Å and 3 S at 2.41 Å. One H lies between the sites, with 1 S at 1.36 Å. Those two atoms are 2.05 Å apart.", "energy_eV": {"HSE06": -4288.468}, "of_which_Kumagai_Oba_correction_eV": 0, "nearest_atoms": ["Ag -0.59 -0.59 -0.60", "H 0.59 0.59 0.60", "S 1.38 1.38 1.38", "S -1.62 1.34 -1.62", "S -1.62 -1.62 1.33", "S 1.33 -1.62 -1.62", "Zn 2.62 -0.24 2.62", "Zn -0.24 2.62 2.62", "Zn 2.62 2.62 -0.24"], "next_state_found": {"method": "HSE06", "higher_by_eV": {"HSE06": 0.25}, "net_spin_μB": 0, "structure": "One H lies between the sites, with 1 S at 1.35 Å. One Ag lies 0.35 Å from a 4-fold site of Zn, with 4 S at 2.42 to 3.00 Å. Those two atoms are 4.35 Å apart."}}, {"method": "HSE06", "charge": -1, "stable_for_fermi_levels_eV": null, "net_spin_μB": 1, "structure": "One H lies between the sites, with 1 Ag at 1.76 Å, 3 Zn at 2.41 to 2.43 Å and 3 S at 2.74 to 2.75 Å. One Ag lies on a 4-fold site of Zn, with 1 H at 1.76 Å and 4 S at 2.51 to 2.56 Å. Those two atoms are 1.76 Å apart. Its largest moments, in μB, are 0.40 on H and 0.20 on Ag.", "energy_eV": {"HSE06": -4284.971}, "of_which_Kumagai_Oba_correction_eV": 0.108}, {"method": "HSE06", "charge": -2, "stable_for_fermi_levels_eV": [3.01, 3.37], "net_spin_μB": 0, "structure": "One H lies between the sites, with 2 Zn at 1.78 Å. One Ag lies on a 4-fold site of Zn, with 4 S at 2.46 to 2.53 Å and 1 H at 2.60 Å. Those two atoms are 2.60 Å apart.", "energy_eV": {"HSE06": -4282.445}, "of_which_Kumagai_Oba_correction_eV": 0.491, "nearest_atoms": ["H 0.75 0.75 -0.76", "Ag -0.75 -0.75 0.76", "Zn 1.73 -0.37 -1.73", "Zn -0.37 1.73 -1.73", "Zn 1.96 1.96 0.60", "S -2.16 -2.17 2.18", "S 0.75 0.75 2.14", "S 0.73 -2.17 -0.71", "S -2.17 0.73 -0.71", "S 0.71 3.52 -0.64", "S 3.52 0.71 -0.64", "S 0.68 0.68 -3.57"]}], "search": {"charges_tried": [-4, -3, -2, -1, 0, 1, 2, 3, 4], "r2SCAN_relaxations_in_the_small_cell": 469, "r2SCAN_relaxations_in_the_main_cell": 37, "HSE06_relaxations": 12}, "host_crystal": {"lattice": "relaxed in r²SCAN", "primitive_cell_Å": ["2.6945 -2.6945 0.0000", "-2.6945 0.0000 -2.6945", "2.6945 2.6945 0.0000"], "atoms_Å": ["Zn 0.0000 0.0000 0.0000", "S 1.3472 -1.3472 -1.3472"], "static_permittivity_in_r2SCAN_xx_yy_zz": [8.5, 8.5, 8.5], "supercells": {"small": {"atoms": 64, "nearest_image_Å": 10.8}, "main": {"atoms": 216, "nearest_image_Å": 16.2, "matrix": [[-3, 0, 3], [-3, 0, -3], [-3, -6, -3]], "k_point": [0.23, -0.23, -0.25]}, "large": {"atoms": 512, "nearest_image_Å": 21.6}}}, "run_times": ["search of many r²SCAN relaxations, four at a time, in the small cell, 13 runs (64 to 65 atoms): 603 to 1,723 s each on 16 vCPUs (AMD EPYC).", "r²SCAN relaxation, in the main cell, 38 runs: 4 to 11 s each on one H100.", "HSE06 band edges, in the primitive cell (2 atoms): 10 s on 32 vCPUs (AMD EPYC).", "r²SCAN band edges, in the primitive cell, 2 runs (2 atoms): 5 to 21 s each on 32 vCPUs (AMD EPYC).", "HSE06 relaxation, in the main cell, 13 runs: 10 to 39 s each on one H100.", "r²SCAN relaxation, in the large cell, 4 runs: 10 to 32 s each on one H100."]}